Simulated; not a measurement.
{"formula": "CuIn5", "space_group": "I4/mcm", "property": "electric field gradients and quadrupole couplings", "method": {"name": "r²SCAN", "program": "dft", "known_error": "In our tests on 74 crystals, 83 quadrupole couplings of various elements lay typically 10% from the measured ones, and within 25% four times in five, though small ones can be far off."}, "notes": ["Spin–orbit coupling is left out, which can move the gradients at and beside In. In our tests it moved some heavy elements' by next to nothing, and Bi's in Bi₂Se₃ by over half."], "caution": "Some of these results are doubtful; see the notes after them.", "values": {"sites": null}, "structure": {"cell": {"a": 7.006, "c": 11.401}, "sites": [["Cu", "4a", 0, 0, 0.25], ["In", "4c", 0, 0, 0], ["In", "16l", 0.1542, 0.6542, 0.1421]], "relaxed_in": "r²SCAN", "starting_structure": "a calculated one from the Alexandria database"}, "ground_state": {"method": "r²SCAN", "program": "dft", "energy_above_hull_meV_per_atom": 53, "magnetic_order": "none"}, "notes_on_the_results": {"notes": ["The gradients are for atoms at rest. Vzz is the tensor's principal value of largest size, in 10²¹ V/m², and η its asymmetry. C_Q is the size of eQVzz/h, for ⁶³Cu, which has spin 3/2 and Q = −220 mb (Stone, IAEA, INDC(NDS)-0833, 2021). A site's number counts its element's sites in the structure's order. None is given as a value, since a gradient at Cu didn't settle.", "The gradient at Cu didn't settle, since its Vzz of about +0.39 changes by 0.11 on a coarser mesh of k-points.", "Vzz at other sites: In1 −5.68, In2 +3.17.", "At another element's site that isn't called unsure, a coarser mesh of k-points may change the gradient by up to a quarter, or by 0.04 × 10²¹ V/m² where it is small."]}, "run_times": {"this_property": ["r²SCAN single point with electric field gradients (12 atoms, 9×9×9 k-mesh): 11 s on 16 vCPUs (Intel Xeon).", "r²SCAN single point with electric field gradients (12 atoms, 7×7×7 k-mesh): 27 s on 4 vCPUs (Intel Xeon).", "Together these used 4.7 vCPU-minutes."]}}